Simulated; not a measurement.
{"formula": "C10H3Br2Cl2IN2", "space_group": "P1", "property": "refractive index and optical absorption", "method": {"name": "r²SCAN+rVV10 by independent particles, moved to HSE06's gap, without excitons, local fields, phonons or spin–orbit coupling", "program": "dft", "known_error": "In our tests on three crystals of molecules or rare-gas atoms the refractive index was 6 to 9% too high, partly because their relaxed cells are denser than the measured ones."}, "notes": ["Local fields, which are strong in a molecule or a molecular ion, would lower the index most along its bonds, and can halve the birefringence. If p, d or f levels of I form a band edge, spin–orbit coupling mixes them, which can brighten a weak or forbidden transition, though not one that parity forbids, and can shrink the spread between polarisations.", "The onsets rest on HSE06's gap, which is too narrow in such crystals, and leave out excitons, which lower a real edge and so take back much of that error, or reverse it. In our two tests, that gap lay 0.3 and 0.4 eV above the measured edge of absorption.", "Coordinates of k are in the reciprocal axes of the conventional cell.", "The remaining notes are on the crystal's structure and ground state.", "In a crystal of molecules, the gap in r²SCAN+rVV10 was typically 35 to 45% narrower than by G₀W₀ in our tests."], "values": {"refractive_index_at_long_wavelengths": 1.89, "electronic_permittivity": 3.59, "refractive_index_at_589_nm": 1.96, "refractive_index_at_589_nm_by_polarisation": {"nearly perpendicular to the bc plane": 1.86, "at 7° from b": 1.98, "at 4° from c": 2.02}, "birefringence_at_long_wavelengths": 0.139, "birefringence_at_589_nm": 0.156, "abbe_number": 20, "onset_of_direct_absorption_at_1_per_μm_eV": 4.1, "onset_above_band_gap_eV": 0.03, "onset_of_direct_absorption_at_10_per_μm_eV": 4.34, "direct_absorption_at_589_nm_per_μm": 0, "efficiency_of_an_ideal_solar_cell_0.5_μm_thick_by_direct_absorption_percent": 0.0}, "structure": {"cell": {"a": 6.813, "b": 9.011, "c": 11.722, "alpha": 90.53, "beta": 101.25, "gamma": 111.47}, "sites": [["C", "1a", 0, 0, 0], ["C", "1a", 0.0023, 0.852, 0.965], ["C", "1a", 0.0549, 0.4723, 0.3301], ["C", "1a", 0.0562, 0.0569, 0.1252], ["C", "1a", 0.0834, 0.515, 0.4479], ["C", "1a", 0.2688, 0.1412, 0.1836], ["C", "1a", 0.2896, 0.6054, 0.5124], ["C", "1a", 0.3143, 0.1828, 0.3026], ["C", "1a", 0.334, 0.664, 0.6368], ["C", "1a", 0.3467, 0.8177, 0.6681], ["C", "1a", 0.3747, 0.5717, 0.7268], ["C", "1a", 0.4049, 0.8751, 0.7848], ["C", "1a", 0.4155, 0.5916, 0.3385], ["C", "1a", 0.4324, 0.6409, 0.842], ["C", "1a", 0.4613, 0.6443, 0.4559], ["C", "1a", 0.8911, 0.0332, 0.7966], ["C", "1a", 0.8953, 0.0221, 0.1891], ["C", "1a", 0.9386, 0.8028, 0.8455], ["C", "1a", 0.9403, 0.0896, 0.9133], ["C", "1a", 0.9585, 0.0726, 0.3075], ["H", "1a", 0.4176, 0.995, 0.8108], ["H", "1a", 0.4792, 0.2451, 0.3502], ["H", "1a", 0.6246, 0.7133, 0.5024], ["H", "1a", 0.7278, 0.9563, 0.1479], ["H", "1a", 0.8498, 0.1034, 0.728], ["H", "1a", 0.8951, 0.4058, 0.2775], ["N", "1a", 0.16, 0.1482, 0.364], ["N", "1a", 0.2197, 0.511, 0.276], ["N", "1a", 0.4492, 0.7881, 0.8696], ["N", "1a", 0.8888, 0.8908, 0.764], ["I", "1a", 0.0995, 0.7117, 0.0879], ["I", "1a", 0.3451, 0.3369, 0.6848], ["Br", "1a", 0.2846, 0.9504, 0.5537], ["Br", "1a", 0.4966, 0.1949, 0.1029], ["Br", "1a", 0.843, 0.4507, 0.5187], ["Br", "1a", 0.9246, 0.2881, 0.9517], ["Cl", "1a", 0.4888, 0.5356, 0.9571], ["Cl", "1a", 0.6262, 0.633, 0.2661], ["Cl", "1a", 0.7612, 0.0355, 0.3894], ["Cl", "1a", 0.9147, 0.6149, 0.7966]], "relaxed_in": "r²SCAN+rVV10", "starting_structure": "a measured one from the Crystallography Open Database"}, "ground_state": {"method": "r²SCAN+rVV10", "program": "dft", "energy_above_hull_meV_per_atom": 297, "magnetic_order": "none"}, "notes_on_the_results": {"notes": ["Every transition is moved up by 0.77 eV, which makes the least direct gap 4.10 eV, as in HSE06. The band gap in HSE06 is 4.07 eV, and without phonons nothing is absorbed between the two.", "The transition across r²SCAN+rVV10's least direct gap, at the zone-boundary point k = (0.5, 0, −0.5), is weak: its Kane energy 2|p|²/m is 0.16 eV, as a mean over polarisations. The first transition at that point whose mean Kane energy is 1 eV or more lies 1.51 eV higher.", "Some polarisation reaches 1 per μm at 4.10 eV, and at 4.28 eV all of them do, a spread of 0.17 eV. The first polarisation lies at 40° from c and the last at 24° from a, 78° apart.", "Up to 11 eV, the mean ε₂, smoothed by 0.1 eV, has peaks of 3.6 at 5.3 eV, 3.1 at 6.7 eV, 2.0 at 8.9 eV and 3.7 at 10.0 eV.", "Spin–orbit coupling, which is left out, narrows the band gap by 0.08 eV, but hardly changes the least direct one."]}, "run_times": {"this_property": ["HSE06 single point with band energies (40 atoms, 12 k-points, bands at 8 k-points): 41 s on 32 vCPUs (Intel Xeon).", "r²SCAN+rVV10 single point with independent-particle optics (40 atoms, 24 k-points, 231 bands, k·p interpolation between the k-points): 66 s on 16 vCPUs (Intel Xeon).", "r²SCAN+rVV10 single point with independent-particle optics (40 atoms, 24 k-points, 1 k-point for the optics, 66 empty bands): 46 s on 16 vCPUs (Intel Xeon).", "Together these used 52 vCPU-minutes."]}}